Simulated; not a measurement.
{"conductor": "W (bcc)", "boundary": "Σ19 (116)[1-10] symmetric tilt boundary", "disorientation_deg": 26.5, "guest": "C", "series": ["The resistance that guests add to the Σ19 (116)[1-10] symmetric tilt boundary of W (bcc)", "The resistance that C adds to conductors' grain boundaries"], "method": "Landauer transmission at zero bias between two semi-infinite perfect crystals, from plane-wave PAW DFT in our DFT code, in r²SCAN, PBEsol, LAK (the meta-GGA of Lebeda, Aschebrock and Kümmel) and PBEsol+SOC (with spin–orbit coupling), all on one structure. The junction's potential comes from a slab of 96 atoms, with about 15 Å or more of each crystal, k-points that span 38 Å or more, a Gaussian smearing of 0.1 eV and no search for lower electronic states. Each crystal's potential comes from a bulk run of its own. The plane waves fade out smoothly around 390 eV in r²SCAN, 390 eV in PBEsol, 570 eV in LAK and 390 eV in PBEsol+SOC. The conductance per area, G, is averaged over the electrons' energies at 300 K, with the atoms at rest, and is summed over 982 inequivalent k-points in r²SCAN, which the program refined. With G₁ and G₂ the perfect crystals' ballistic conductances, the specific resistance is 1/G − (1/G₁ + 1/G₂)/2, a formula that takes the arriving electrons' directions to be randomised. 1 fΩ m² is 10⁻¹⁵ Ω m². Those sizes and methods are of the cell with 3.23 guests per nm². The clean boundary has the same cutoffs, in its own repeat.", "structure_found_by": "The clean boundary is flat, ordered and at 0 K. 2,143 trials on interatomic potentials, ranked by the learned potential PET-MAD, proposed its forms. r²SCAN relaxed the best in a periodic bicrystal, whose boundaries are about 13 Å apart, and this is the lowest that ended soundly, or the simplest that ties with it. It was then set between two perfect crystals at r²SCAN's lattice, which were held at the offset of that bicrystal's grains, and r²SCAN relaxed the 19 Å between them again, in a slab with about 7 Å or more of each. At 1.62 guests per nm², a learned potential proposed the guest's sites, r²SCAN relaxed 7 of them, and the lowest sound one was taken. Each denser cell starts from that site in a smaller repeat, with no new search, so it needn't be the lowest form at its coverage, and whether it would form wasn't calculated. Every cell was relaxed as a bicrystal with guests at one of its two boundaries, whose grains could part and slide, and then between perfect crystals as the clean one was. The guests are an ordered array, and not a random one. The dilute guest had no moment over 0.1 μB, so no cell has spin.", "tests": "On 15 ordered grain boundaries in 11 conductors, 25 Å of each crystal in the slab changed the resistance by at most 0.5%. Relaxing a region about 10 Å thicker around each of those boundaries changed its resistance by at most 2%. As a second code, SIESTA with TBtrans repeated 200 of our smaller ordered boundaries in PBEsol, on the same structures and by the same formula. Of those, 95 had a guest, and 183 were drawn at random. It gave no result on 2 more. Our DFT code's whole resistance differed from SIESTA's by a median 1.3%, and by at most 20%. In seven null tests, in which the guest was the host's own atom in a shaken supercell, the resistance came within 1.5% of the clean boundary's, and our margin for a real change is twice that. Without the refined run, what the guests add in the main method moved by a median 0.2% of the clean boundary's resistance, and by at most 3%, in 51 cells of 19 cases. A null test at copper's coherent twin was then 3.6% off, so without that run the margin is 7% at a boundary that reflects under a tenth.", "lab_check": "We found no usable measurement of what a known amount of an impurity adds to a boundary's resistance. On elemental metals' clean boundaries this method missed its lab check, as in earlier studies, since real polycrystals resisted up to several times as much.", "the_dilute_site": {"about": "In r²SCAN, PBEsol and RPBE, on r²SCAN's structures, scaled to each method's lattice, at a fixed length and at 0 K. A negative energy favours the boundary over the guest's lowest site in the bulk. In 20 tests, twice the area moved such an energy by about 0.04 eV on average (3 to 6% of the mean size), and by 0.2 eV at most. The lab check above isn't of these energies.", "sort": "an added atom", "distance_from_the_boundary's_plane_A": 0.54, "segregation_energy_eV": {"r²SCAN": -2.85, "PBEsol": -2.83, "RPBE": -2.54}}, "by_coverage": [{"guests_per_nm2": 1.62, "guests'_spacing_along_their_rows_and_between_those_A": [8.2, 7.5], "doubts": ["Some of these results are doubtful; see the notes after them."], "results": {"r²SCAN": {"specific_resistance_fOhm_m2": 1.15, "conductance_per_fOhm_m2": 0.4377, "perfect_crystal's_ballistic_conductance_per_fOhm_m2": 0.878, "percent_of_channels_reflected": 50.1, "program's_estimate_of_the_k_sum's_error_in_the_conductance_percent": 0.7}, "PBEsol": {"specific_resistance_fOhm_m2": 1.07, "conductance_per_fOhm_m2": 0.4734, "perfect_crystal's_ballistic_conductance_per_fOhm_m2": 0.959, "percent_of_channels_reflected": 50.7, "program's_estimate_of_the_k_sum's_error_in_the_conductance_percent": 0.7}, "LAK": {"specific_resistance_fOhm_m2": 1.27, "conductance_per_fOhm_m2": 0.3903, "perfect_crystal's_ballistic_conductance_per_fOhm_m2": 0.774, "percent_of_channels_reflected": 49.6, "program's_estimate_of_the_k_sum's_error_in_the_conductance_percent": 0.6}, "PBEsol+SOC": {"specific_resistance_fOhm_m2": 1.37, "conductance_per_fOhm_m2": 0.3844, "perfect_crystal's_ballistic_conductance_per_fOhm_m2": 0.813, "percent_of_channels_reflected": 52.7, "program's_estimate_of_the_k_sum's_error_in_the_conductance_percent": 0.8}}, "clean_boundary's_specific_resistance_fOhm_m2": {"r²SCAN": 1.3, "PBEsol": 1.18, "LAK": 1.57, "PBEsol+SOC": 1.42}, "added_resistance_fOhm_m2": {"r²SCAN": -0.16, "PBEsol": -0.11, "LAK": -0.3, "PBEsol+SOC": -0.05}, "added_as_percent_of_the_clean": {"r²SCAN": -12, "PBEsol": -10, "LAK": -19, "PBEsol+SOC": -3}, "agreement": "All 4 methods with a value have it lower the resistance, by 3% to 19%.", "in_r²SCAN": {"guest's_neighbours_within_1.25_times_its_shortest_bonds_A": {"W": [2.18, 2.18, 2.24, 2.26, 2.28, 2.43, 2.45]}, "widening_over_the_clean_boundary_A": 0.0, "grains'_slide_from_the_start_A": 0.07, "largest_change_in_a_distance_under_3.5_A_from_the_start_A": 0.03, "guest's_Bader_charge_e": -1.62}, "notes_on_the_results": {"doubts": ["The methods differ by more than twofold on what the guest adds, so its size is unsettled.", "In r²SCAN and PBEsol and LAK and PBEsol+SOC this cell or the clean one lacks the second, refined self-consistent run, so their difference is less sure.", "In the transmission's longer slab r²SCAN leaves a force of 0.10 eV/Å on a relaxed atom."]}}, {"guests_per_nm2": 3.23, "guests'_spacing_along_their_rows_and_between_those_A": [4.5, 6.9], "doubts": ["Some of these results are doubtful; see the notes after them."], "results": {"r²SCAN": {"specific_resistance_fOhm_m2": 1.18, "conductance_per_fOhm_m2": 0.431, "perfect_crystal's_ballistic_conductance_per_fOhm_m2": 0.878, "percent_of_channels_reflected": 50.9, "program's_estimate_of_the_k_sum's_error_in_the_conductance_percent": 1.0}, "PBEsol": {"specific_resistance_fOhm_m2": 1.13, "conductance_per_fOhm_m2": 0.4611, "perfect_crystal's_ballistic_conductance_per_fOhm_m2": 0.958, "percent_of_channels_reflected": 51.9, "program's_estimate_of_the_k_sum's_error_in_the_conductance_percent": 0.9}, "LAK": {"specific_resistance_fOhm_m2": 1.18, "conductance_per_fOhm_m2": 0.4037, "perfect_crystal's_ballistic_conductance_per_fOhm_m2": 0.773, "percent_of_channels_reflected": 47.8, "program's_estimate_of_the_k_sum's_error_in_the_conductance_percent": 0.9}, "PBEsol+SOC": {"specific_resistance_fOhm_m2": 1.4, "conductance_per_fOhm_m2": 0.3797, "perfect_crystal's_ballistic_conductance_per_fOhm_m2": 0.812, "percent_of_channels_reflected": 53.2, "program's_estimate_of_the_k_sum's_error_in_the_conductance_percent": 0.9}}, "clean_boundary's_specific_resistance_fOhm_m2": {"r²SCAN": 1.3, "PBEsol": 1.18, "LAK": 1.57, "PBEsol+SOC": 1.42}, "added_resistance_fOhm_m2": {"r²SCAN": -0.12, "PBEsol": -0.06, "LAK": -0.39, "PBEsol+SOC": -0.02}, "added_as_percent_of_the_clean": {"r²SCAN": -9, "PBEsol": -5, "LAK": -25, "PBEsol+SOC": -1}, "agreement": "The change is within our margin of 3% in some of the methods.", "in_r²SCAN": {"guest's_neighbours_within_1.25_times_its_shortest_bonds_A": {"W": [2.24, 2.24, 2.25, 2.25, 2.27, 2.4, 2.4]}, "widening_over_the_clean_boundary_A": 0.02, "grains'_slide_from_the_start_A": 0.1, "largest_change_in_a_distance_under_3.5_A_from_the_start_A": 0.16, "guest's_Bader_charge_e": -1.67}, "notes_on_the_results": {"doubts": ["The methods differ by more than twofold on what the guest adds, so its size is unsettled.", "In r²SCAN and PBEsol and LAK and PBEsol+SOC this cell or the clean one lacks the second, refined self-consistent run, so their difference is less sure.", "In the transmission's longer slab r²SCAN leaves a force of 0.10 eV/Å on a relaxed atom."]}}], "the_boundary": {"about": "In r²SCAN, for the clean boundary in the periodic bicrystal. A bond joins atoms within 3.83 Å. An atom is disturbed if its neighbours lie, as a root mean square, over a tenth of the shortest bond from their places in either grain.", "lattice_constants_A": [3.169, 3.169, 3.169], "energy_J_m2": 2.741, "excess_volume_A3_per_A2": 0.34, "repeat's_area_A2": 31.0, "the_boundary's_plane_is": "no mirror or glide plane", "disturbed_atoms_per_nm2": 32.3, "net_bonds_missing_per_nm2": 12.9, "shortest_distances_A": {"bicrystal": {"W–W": 2.58}, "bulk": {"W–W": 2.74}}}, "structure_at_3.23_guests_per_nm2": {"guest's_place_among_the_atoms_between_counted_from_0": 17, "repeat_in_the_plane_A": [[4.4816, 0.0, 0.0], [0.0, 6.9066, 0.0]], "lower_crystal": {"fills_the_heights_below_A": 3.514, "vectors_A": [[-4.4816, 0.0, 0.0], [0.0, -6.9066, 0.0], [2.2408, 2.181, 0.5141]], "atoms_A": [["W", 1.12, 1.126, 6.341]]}, "atoms_between_A": [["W", 3.361, 4.038, 3.771], ["W", 1.12, 6.218, 4.283], ["W", 3.361, 1.488, 4.8], ["W", 1.12, 3.674, 5.309], ["W", 3.361, 5.853, 5.831], ["W", 1.12, 1.131, 6.34], ["W", 3.361, 3.312, 6.853], ["W", 1.12, 5.494, 7.368], ["W", 3.361, 0.769, 7.886], ["W", 1.12, 2.962, 8.383], ["W", 3.361, 5.124, 8.919], ["W", 1.12, 0.386, 9.422], ["W", 3.361, 2.627, 9.892], ["W", 1.121, 4.799, 10.503], ["W", 3.361, 6.829, 10.942], ["W", 1.12, 2.288, 11.351], ["W", 1.121, 6.553, 12.686], ["C", 1.121, 4.282, 12.69], ["W", 3.361, 1.727, 12.689], ["W", 3.361, 4.35, 12.711], ["W", 1.121, 2.286, 14.029], ["W", 3.361, 6.828, 14.437], ["W", 1.121, 4.797, 14.878], ["W", 3.361, 2.625, 15.483], ["W", 1.121, 0.385, 15.954], ["W", 3.361, 5.122, 16.456], ["W", 1.121, 2.961, 16.994], ["W", 3.361, 0.769, 17.494], ["W", 1.121, 5.492, 18.007], ["W", 3.361, 3.311, 18.522], ["W", 1.121, 1.13, 19.038], ["W", 3.361, 5.851, 19.545], ["W", 1.121, 3.674, 20.069], ["W", 3.361, 1.491, 20.58], ["W", 1.121, 6.219, 21.089], ["W", 3.361, 4.039, 21.604], ["W", 1.121, 1.858, 22.126], ["W", 3.361, 6.583, 22.636]], "upper_crystal": {"fills_the_heights_above_A": 22.891, "vectors_A": [[4.4816, 0.0, 0.0], [0.0, 6.9066, 0.0], [-2.2408, -2.181, 0.5141]], "atoms_A": [["W", 3.361, 5.854, 19.55]]}}, "run_times": ["r²SCAN relaxation between two leads, in our DFT code (65 atoms): 14 s on one H200.", "r²SCAN relaxation of a bicrystal and its third vector, in our DFT code, 2 runs (100 to 101 atoms): 43 to 107 s each on 32 vCPUs (AMD EPYC).", "r²SCAN relaxation between two leads, in our DFT code, 2 runs (66 to 131 atoms): 13 to 18 s each on one H100.", "r²SCAN transmission in our DFT code, 3 runs (95 to 191 atoms): 65 to 296 s each on one H100.", "PBEsol transmission in our DFT code, 3 runs (95 to 191 atoms): 64 to 296 s each on one H100.", "LAK transmission in our DFT code, 2 runs (96 to 191 atoms): 147 to 398 s each on one H100.", "PBEsol+SOC transmission in our DFT code, 3 runs (95 to 191 atoms): 308 to 1,700 s each on one H100.", "LAK transmission in our DFT code (95 atoms): 3,139 s on 32 vCPUs (Intel Xeon).", "r²SCAN relaxation of a bicrystal and its third vector, in our DFT code, 2 runs (50 to 51 atoms): 93 to 98 s each on 16 vCPUs (AMD EPYC, Intel Xeon)."]}